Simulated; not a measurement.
{"formula": "ScRu2Ga", "space_group": "P4/mmm", "property": "Mössbauer parameters", "of": {"nucleus": "99Ru"}, "method": {"name": "r²SCAN", "program": "dft", "known_error": "In our tests its isomer shifts missed 11 measured ones by 0.06 mm/s on average, of a range of 1.9."}, "notes": ["The parameters are for atoms at rest. Velocities are for the γ ray of 89.4 keV. The coupling is eQVzz, for the excited level's tabulated quadrupole moment Q of +231 mb (Stone, IAEA, INDC(NDS)-0833, 2021).", "The isomer shift is against Ru metal, from the density at the nucleus by a straight line that is fitted to the measured shifts of 11 sites. Four of those are complex ions, which we calculated in salts of our own choice. We haven't compared this nucleus's calculated couplings with measured ones."], "caution": "Some of these results are doubtful; see the notes after them.", "structure": {"cell": {"a": 3.15, "c": 6.033}, "sites": [["Sc", "1a", 0, 0, 0], ["Ru", "2h", 0.5, 0.5, 0.2712], ["Ga", "1b", 0, 0, 0.5]], "relaxed_in": "r²SCAN", "starting_structure": "a calculated one from the Open Quantum Materials Database"}, "values": {"sites": {"Ru": {"isomer_shift_mm_per_s": -0.4, "quadrupole_coupling_mm_per_s": 0.05, "Vzz_1e21_V_per_m2": 0.62, "asymmetry": 0, "Vzz_axis": "along c (towards a neighbouring Ru)"}}}, "ground_state": {"method": "r²SCAN", "program": "dft", "energy_above_hull_meV_per_atom": 50, "magnetic_order": "none"}, "notes_on_the_results": {"notes": ["At Ru, a coarser mesh of k-points changes the quadrupole coupling by 0.01 mm/s.", "By Löwdin's projections, Ru's d orbitals hold 7.53 electrons, and dxy + dx²−y² − (dxz + dyz)/2 − dz² is −0.06, with z along the axis of Vzz. These counts move charge from anions to cations, so they compare only between sites with like neighbours, and to about 0.03 electron. A positive imbalance makes Vzz more positive, but uneven p orbitals, which aren't counted, often outweigh it.", "The remaining notes are on the crystal's structure and ground state.", "The crystal lies 50 meV per atom above another structure of this formula, one from OQMD in space group P4/mmm too but with its atoms arranged differently."]}, "run_times": {"this_property": ["r²SCAN single point with electric field gradients (4 atoms, 16,250 k-points): 21 s on 16 vCPUs (Intel Xeon).", "r²SCAN single point with electric field gradients (4 atoms, 6,498 k-points): 24 s on 4 vCPUs (Intel Xeon).", "r²SCAN single point (4 atoms, 3,584 k-points): 25 s on 4 vCPUs (Intel Xeon).", "Together these used 8.9 vCPU-minutes."]}}